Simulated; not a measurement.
{"formula": "Ba3ZnO4", "space_group": "R-3c", "property": "lattice thermal conductivity", "of": {"temperature_K": 600}, "method": {"name": "the phonons' Boltzmann equation with three-phonon, four-phonon and isotope scattering, and wave-like tunnelling between branches, on forces from r²SCAN", "program": "The DFT code, phono3py 4.13 and FourPhonon 1.3, with our own scripts for the force constants", "known_error": "In our tests near 300 K, some in PBEsol, crystals that were too anharmonic for this method or had imaginary modes came out at 0.3 to 4 times the measured value."}, "notes": ["The crystal is taken as perfectly ordered, and any mixing of its elements on one kind of site, as in a solid solution, would usually lower the conductivity, and greatly if their masses differ widely.", "Wavevectors q are in the reciprocal axes of the conventional cell.", "The remaining notes are on the crystal's structure and ground state.", "The gap in r²SCAN is typically 20 to 30% too narrow, by our tests."], "caution": "Some of these results are doubtful; see the notes after them.", "values": {"conductivity_W_per_m_K": null}, "structure": {"cell": {"a": 7.904, "c": 16.534}, "sites": [["Ba", "18e", 0.4118, 0, 0.25], ["Zn", "6a", 0, 0, 0.25], ["O", "6b", 0, 0, 0], ["O", "18e", 0.7624, 0, 0.25]], "relaxed_in": "r²SCAN", "starting_structure": "a calculated one, made by putting other elements into a structure from the Materials Project or the Crystallography Open Database and relaxing it with the learned potential PET-OMat"}, "ground_state": {"method": "r²SCAN", "program": "dft", "energy_above_hull_meV_per_atom": 27, "magnetic_order": "none"}, "notes_on_the_results": {"notes": ["The conductivity isn't settled, since in displacements as large as thermal motion's at 600 K the cubic forces are 31.0% of the harmonic ones, and we trust force constants of the lattice at rest only up to 30%. The fitted force constants give no imaginary phonon.", "Its phonons' widths are on average 11.3% of their frequencies, where we trust this perturbation theory only up to 8%. The solution itself came to 1.14 W/(m K), as a mean over directions. That and the figures below may be far off, and count as no values. In our tests, crystals that were too anharmonic mostly came out at 0.4 to 0.9 times their measured conductivities, but CuI at 4 times. The force constants were fitted to the forces in 84 randomly displaced supercells, with Born charges found by perturbation theory with r²SCAN.", "By direction, the solution came to 1.17 W/(m K) in the plane of a and b, and 1.10 along c.", "The heat capacity is 2.15 MJ/(m³ K). In displacements as large as classical thermal motion's, the cubic forces are 31% of the harmonic ones. The strongest bonds set that figure, which says little of a loosely held atom. Over all the modes, most of which carry little heat, the phonons' widths are on average 11.3% of their frequencies. Four-phonon collisions make 18% of the scattering of those that carry the heat.", "Half of the heat is carried by phonons below 44 cm⁻¹, and nine tenths below 175, in a spectrum that reaches 590 and whose widest gap runs from 385 to 526. Half is carried by free paths of over 6.1 nm, in modes that hold 0.84% of the heat capacity. Half is carried by phonons that are faster than 2.2 km/s, and half by those that live longer than 2.5 ps. These medians follow whichever modes still carry the heat, so more scattering can raise them.", "By frequency, in steps of 50 cm⁻¹ from zero, the shares of the heat are 58, 23, 8, 3, 2 and 2%, with 4% above 300. By branch, counted from the lowest at each wavevector, the first 6 carry 23, 26, 17, 3, 2 and 1%, and the other 42 together 28%.", "These are the 8 modes with the largest shares of the heat on this mesh of 441 wavevectors, each with its number of equivalent wavevectors, its frequency, speed and lifetime, and their joint share: branch 3 at q = (1/7, 0, 0), ×6, 33 cm⁻¹, 4.6 km/s, 6.1 ps, 6.5%; branch 1 at q = (1/7, 0, 0), ×6, 16 cm⁻¹, 2.3 km/s, 21 ps, 5.7%; branch 2 at q = (1/7, 0, 0), ×6, 18 cm⁻¹, 2.6 km/s, 14 ps, 4.7%; branch 2 at q = (0, 1/7, 1/3), ×6, 26 cm⁻¹, 2.6 km/s, 11 ps, 3.4%; branch 3 at q = (1/7, 0, 1/3), ×6, 44 cm⁻¹, 4.4 km/s, 3.6 ps, 3.1%; branch 3 at q = (0, 1/7, 1/3), ×6, 40 cm⁻¹, 4.0 km/s, 3.8 ps, 2.8%; branch 2 at q = (0, 0, 1/3), ×2, 16 cm⁻¹, 2.2 km/s, 24 ps, 2.2%; branch 1 at q = (0, 0, 1/3), ×2, 16 cm⁻¹, 2.2 km/s, 24 ps, 2.2%. The modes nearest Γ also stand for the longer waves that the mesh misses, so their shares, and those of the lowest frequencies, depend on the mesh. The four-phonon rates are sampled at random, so the lifetime and share of a mode that is scattered mostly that way can be far off.", "It would be 14% higher without four-phonon scattering, the same with one isotope of each element, and the same by relaxation times, which treat every collision as resisting the flow. Tunnelling between modes gives 42% of it, or 0.48 W/(m K), which is left out of the shares of the heat above. Our own correction for the longest sound waves, which phono3py's mesh samples poorly, gives 9% of the conductivity. In grains of 100 nm, whose walls scatter every phonon, it is 1.06 W/(m K), or 93% as much. Of the heat in those grains, tunnelling aside, half is carried below 48 cm⁻¹ and nine tenths below 193, and the lowest three branches carry 61%. With the bulk crystal's tunnelling, the conductivity within such a grain is 1.08 W/(m K) along a, 1.08 along b and 1.02 along c. Tunnelling isn't calculated again for the mean values without four-phonon scattering, with one isotope of each element and in grains, but is held at 0.48 W/(m K).", "By the fitted force constants, the lowest optical mode at Γ is 60 cm⁻¹, with 99% of its kinetic energy on Ba; and the lowest mode of the waves that double the cell, at q = (1/2, 0, 1/2), is 48 cm⁻¹, with 87% of its kinetic energy on Ba.", "At 600 K its phonons are strongly damped. Heat then also shifts their frequencies, which is left out, and can change the value by a third or more.", "A separate calculation of its harmonic spectrum, by frozen waves, found no imaginary mode at its own wavevectors."]}, "run_times": {"this_property": ["Drawing of randomly displaced supercells: 1 s on 4 vCPUs (Intel Xeon).", "r²SCAN single point, 42 runs: from 8 s (64 atoms, 4 k-points) to 25 s (80 atoms, 6 k-points) on 16 vCPUs (AMD EPYC), summing to 9.0 min.", "r²SCAN single point, 46 runs: from 14 s (48 atoms, 4 k-points) to 36 s (80 atoms, 2 k-points) on 4 vCPUs (AMD EPYC), summing to 17 min.", "r²SCAN DFPT permittivity and Born charges with their ground state (16 atoms, 4×4×4 k-mesh, further k-points of its own for the field's response): 15 s on 16 vCPUs (AMD EPYC).", "phono3py and FourPhonon, phonon Boltzmann transport with three-phonon scattering and randomly sampled four-phonon processes, after a fit of force constants to given forces (16 atoms, 441 three-phonon q-points): 3.0 min on 16 vCPUs (AMD EPYC).", "Together these used 4.4 vCPU-hours."]}}